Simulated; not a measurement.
{"fragment": "SiF2N(CH3)2", "formula": "SiC2H6NF2", "face": "tetragonal WSi₂(112)", "about": "Part of a network of reactions for the thermal atomic layer deposition of WSi2 on itself. The slab was cut from the crystal at rev-vdW-DF2's lattice (a = 3.226, c = 7.858 Å), and is 8.4 Å thick, with its lowest 57% of atoms held and Si outermost. In rev-vdW-DF2 it had the lowest surface energy of 19 endings of 9 low-index faces that aren't polar, each in its smallest cell, at chemical potentials midway between those of the film's equilibria with its two neighbouring solids. In rev-vdW-DF2's tests of this slab with Cl, CO and an adatom, a finer k-mesh than the energies' moved an energy of adsorption by up to 0.005 eV (0.3%), a wider cell (where the site was the same) by 0.04 eV (2.4%), and more held layers by 0.09 eV (5.5%), where the percentages are of those energies' mean size. Its outer atoms shift off their symmetric places, in patterns that lie within 0.02 eV a cell of one another. The film is taken to be this form of the crystal, though it may grow in another, or be amorphous.", "method": "Plane-wave PAW DFT. rev-vdW-DF2 made the structures and vibrations, from starts that learned potentials proposed, and r²SCAN+rVV10, optB88-vdW and RPBE are single points on those structures. optB88-vdW is close kin to rev-vdW-DF2, so their agreement shows little, and RPBE has no dispersion, so it binds large fragments too weakly. A star marks what is adsorbed. Each fragment is alone in its cell on a clean face, where a film that grows is crowded and rough. Energies are electronic, with no zero-point energy unless they say so. The slab is W24Si60, with its lowest 48 atoms held, in a cell of 1.24 nm² by 25 Å, with a dipole correction. Its k-mesh is 2×2 shifted for structures and 3×3 for energies, which are extrapolated from a Gaussian smearing of 0.2 eV. Each energy had a search for lower electronic states. rev-vdW-DF2's also tested for a magnet, and the other methods have spin only where it found one. Free molecules and solids were relaxed in rev-vdW-DF2 too, in cells and meshes of their own, and each method has one cutoff for them and the slab. Atoms count as bonded within 1.22 times the sum of their covalent radii plus 0.1 Å, and hollows of different stacking aren't told apart. Wavenumbers are with the slab held still, so by the reduced mass the stretch of a bond to one of its atoms is too low, by up to about half where that atom is much the lighter.", "search": "The learned potential PET-MAD relaxed 112 starts, which were made by docking it at random sites. It then tried 96 changes to the lowest. Another learned potential relaxed 144 more starts. DFT relaxed 5 of the proposed structures.", "known_errors": ["Against 9 binding energies of H, O and small molecules on Ru, Rh and Ir, derived from measurements, the mean absolute error was 0.33 eV (29% of the mean size) in rev-vdW-DF2, 0.49 (43%) in r²SCAN+rVV10, 0.33 (29%) in optB88-vdW and 0.29 (25%) in RPBE. In rev-vdW-DF2, all of them were too strong. RPBE's error is mostly that of NH₃ and two alkanes, which it binds too weakly or not at all. In rev-vdW-DF2, 7 differences between them of over 0.2 eV (0.61 on average) were 25% off, and 100% had the right sign. So rev-vdW-DF2 missed our pass mark (0.2 eV and 25%, with differences under 50% off and 85% right in sign). Trends between faces are barely tested. No measured case had a halogen, a precursor or a large ligand, or was on Mo or a compound.", "A random 75 early fragments were searched again, about three times as hard and from another seed. In rev-vdW-DF2 that found a state over 0.1 eV lower (3% of a mean formation energy) in 6 of them, by at most 0.8 eV. The larger ones among them had had about 50 to 65 starts on PET-MAD, where later ones have 112."], "first_starts_that_became_something_else_on_PET-MAD": {"SiFN(CH3)2* + F*": 9, "SiN(CH3)2* + 2 F*": 2}, "formation_energy_eV": {"reaction": "2 CH4(g) + NH3(g) + SiH4(g) + 2 HF(g) → SiF2N(CH3)2* + 5.5 H2(g)", "rev-vdW-DF2": -2.82, "r²SCAN+rVV10": -3.01, "optB88-vdW": -2.95, "RPBE": -0.92, "range": "2.09 eV, 86% of their mean size (0.19 eV without RPBE)", "signs": "agree"}, "in_rev-vdW-DF2": {"bonded": "N to 1 Si; Si to 1 Si and 1 W", "bonds_to_the_slab_Å": {"N5–Si(s)": [1.93], "Si10–W(s)": [2.49], "Si10–Si(s)": [2.62]}, "own_bonds_Å": {"C1–N5": 1.49, "N5–C6": 1.49, "N5–Si10": 1.9, "Si10–F11": 1.62, "Si10–F12": 1.63}, "bader_charge_e": -0.46, "bader_charges_e": {"C1": 0.28, "N5": -1.52, "C6": 0.29, "Si10": 2.03, "F11": -0.87, "F12": -0.86}, "work_function_eV": {"clean": 4.63, "with_it": 4.13}, "d_band_centre_of_the_bonded_atoms_when_clean_eV": -0.31, "largest_move_of_a_slab_atom_Å": 0.33, "poses_and_their_eV_above_it_on_the_structures_mesh": [["N to 1 Si; Si to 1 Si and 1 W", 0.0], ["N to 1 Si; Si to 1 Si and 1 W", 0.02], ["N to 1 Si; Si to 2 Si and 1 W", 0.06]], "structure_Å": "C1 0.00 0.00 2.44; H2 -0.39 -1.03 2.47; H3 0.92 0.02 1.83; H4 0.24 0.34 3.46; N5 -1.03 0.91 1.86; C6 -2.26 0.87 2.68; H7 -2.68 -0.15 2.67; H8 -2.02 1.15 3.72; H9 -3.01 1.57 2.29; Si10 -0.31 2.60 1.38; F11 -1.46 3.53 2.05; F12 0.88 2.76 2.47; Si(s) -1.25 0.59 -0.03; W(s) 0.10 2.51 -1.08"}, "run_times": ["a search for a fragment's poses with the learned potential PET-MAD (96 atoms): 960 s on 16 vCPUs (Intel Xeon).", "relaxations with a learned potential, and not DFT (96 atoms): 18 s on one shared H100.", "rev-vdW-DF2 relaxation of a slab, 6 runs (84 to 96 atoms): 26 to 129 s each on 16 vCPUs (AMD EPYC).", "rev-vdW-DF2 single point on a slab, with a search for lower electronic states, 4 runs (84 to 96 atoms): 16 to 239 s each on 16 vCPUs (AMD EPYC).", "r²SCAN+rVV10 single point on a slab, with a search for lower electronic states, 2 runs (84 to 96 atoms): 82 to 249 s each on 16 vCPUs (AMD EPYC, Intel Xeon).", "optB88-vdW single point on a slab, with a search for lower electronic states, 2 runs (84 to 96 atoms): 29 to 59 s each on 16 vCPUs (AMD EPYC, Intel Xeon).", "RPBE single point on a slab, with a search for lower electronic states, 2 runs (84 to 96 atoms): 19 to 142 s each on 16 vCPUs (AMD EPYC, Intel Xeon).", "rev-vdW-DF2 force constants of an adsorbate by finite differences in the DFT code, 2 runs (96 atoms): 597 to 1,697 s each on 16 vCPUs (Intel Xeon)."]}